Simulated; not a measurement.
{"formula": "Ba2CaPt7B2", "space_group": "R-3m", "property": "surface energy and work function", "of": {"face": "(1 0 -1 4)", "termination": "Ba, with B at 0.40 Å beneath it as cut"}, "method": {"name": "r²SCAN on a slab", "program": "dft", "known_error": "In our r²SCAN tests, work functions were 0.2 eV too low on average and up to 0.7 (37 faces of 16 crystals), and five elements' mean surface energies within 21% of measurement; compounds' are untested."}, "notes": ["The surface stress is rough: in our test on one face of a metal, it went from 0.8 to 1.9 N/m with the mesh and the thickness.", "The cut breaks 17.5 Ba–Pt (3.28 to 3.39 Å), 14.0 Pt–Pt (2.76 to 2.95 Å), 7.0 Ca–Pt (3.16 Å), 7.0 Pt–B (2.21 Å), 3.5 Ba–Ba (3.43 Å), 3.5 Ba–Ca (3.38 Å) and 3.5 Ca–B (3.23 Å) bonds per nm², for the two new faces together.", "The slab is bare and stoichiometric. A learned potential (PET-OMat) chose its cut and starting positions, from which r²SCAN relaxed it. A reconstruction may have been missed, and no other thickness was tried.", "The values leave out spin–orbit coupling."], "values": {"surface_energy_J_per_m2": 1.07, "work_function_eV": 2.91, "tensile_surface_stress_averaged_over_directions_N_per_m": 2.5, "outer_atoms_move_out_from_slab_middle_A": {"Ba": 0.12}}, "structure": {"cell": {"a": 5.596, "c": 23.697}, "sites": [["Ba", "6c", 0, 0, 0.1424], ["Ca", "3a", 0, 0, 0], ["Pt", "3b", 0, 0, 0.5], ["Pt", "18h", 0.1647, 0.8353, 0.3953], ["B", "6c", 0, 0, 0.3306]], "relaxed_in": "r²SCAN", "starting_structure": "a calculated one from the Open Quantum Materials Database", "slab": {"atoms": 36, "thickness_A": 11.3, "surface_cell": {"a": 5.6, "b": 10.21, "gamma": 90.0}}}, "ground_state": {"method": "r²SCAN", "program": "dft", "energy_above_hull_meV_per_atom": 0, "magnetic_order": "none"}, "run_times": {"this_property": ["The learned potential PET-OMat, first guess at the structure, which DFT may not use (12 atoms): 11 s on 4 vCPUs (AMD EPYC).", "The learned potential PET-OMat, screening and relaxations of candidate slabs, 3 runs (at most 112 atoms): from 64 s (1 face) to 6.0 min (13 faces) on 16 vCPUs (AMD EPYC), summing to 8.3 min.", "r²SCAN relaxation in a fixed cell, 6 runs (cell with vacuum): from 34 s (24 atoms, 49 k-points, 6 steps) to 4.8 min (72 atoms, 20 k-points, 5 steps) on 16 vCPUs, summing to 13 min.", "r²SCAN single point, 11 runs: from 19 s (24 atoms, 100 k-points, cell with vacuum) to 6.3 min (72 atoms, 35 k-points, cell with vacuum) on 16 vCPUs, summing to 25 min.", "Together these used 12 vCPU-hours.", "These runs were for 6 cuts of its faces together."]}}